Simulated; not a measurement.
{"formula": "MgMn4O8", "space_group": "C2/m", "property": "magnetic ground state among collinear orders", "method": {"name": "r²SCAN+U (U = 1.7 eV on Mn)", "program": "dft", "known_error": "On oxides and halides with a U in our tests, it told rightly whether a magnet has a net moment or is an antiferromagnet in 158 of 184, missed measured ordered moments by 0.3 μB on average, and gave an order to 10 of 11 that really have none. Its competing phases and elements may have used any of our builds. Put on one zero, their energies agreed within 0.13 meV per atom in nine of ten, but about one magnetic run in fifty ended in another state."}, "notes": ["The moments are spins alone, and a site's is that within a sphere whose radius is about 0.4 of its atom's shortest bond.", "A label such as Mn1 counts that element's sites, in the structure's order.", "In our tests on oxides, the gap in r²SCAN with a U missed measured ones by 0.5 eV on average, and was about as often too wide as too narrow."], "caution": "Some of these results are doubtful; see the notes after them.", "values": {"magnetic_order": "antiferromagnetic", "kind_of_order_is_decided_in_this_method": true, "net_moment_μB_per_formula_unit": 0.0, "site_moments_μB": {"Mn1": [2.55, -2.55], "Mn2": [3.34, -3.34], "O1": [0.04, -0.04], "O2": [0.03, -0.03], "O3": [0.04, -0.04]}, "list_of_orders": [{"order": "the ground state's order (spins opposed in none of the Mn1–Mn1 pairs at 2.81 Å, all of the Mn2–Mn2 pairs at 2.97 Å, none of the Mn1–Mn2 pairs at 3.45 Å, all at 3.49 Å, all at 3.63 Å, none of the Mn2–Mn2 pairs at 4.22 Å and all at 4.26 Å)", "energy_meV_per_magnetic_atom": -6.3}, {"order": "spins opposed in none of the Mn1–Mn1 pairs at 2.81 Å, none of the Mn2–Mn2 pairs at 2.97 Å, none of the Mn1–Mn2 pairs at 3.45 Å, none at 3.49 Å, all at 3.63 Å, all of the Mn2–Mn2 pairs at 4.22 Å and all at 4.26 Å", "energy_meV_per_magnetic_atom": -2.8}, {"order": "spins opposed in none of the Mn1–Mn1 pairs at 2.81 Å, all of the Mn2–Mn2 pairs at 2.97 Å, none of the Mn1–Mn2 pairs at 3.45 Å, all at 3.49 Å, none at 3.63 Å, all of the Mn2–Mn2 pairs at 4.22 Å and none at 4.26 Å", "energy_meV_per_magnetic_atom": -2.6}, {"order": "parallel spins", "energy_meV_per_magnetic_atom": 0}, {"order": "spins opposed in all of the Mn1–Mn1 pairs at 2.81 Å, all of the Mn2–Mn2 pairs at 2.97 Å, half of the Mn1–Mn2 pairs at 3.45 Å, half at 3.49 Å, half at 3.63 Å, all of the Mn2–Mn2 pairs at 4.22 Å and all at 4.26 Å", "energy_meV_per_magnetic_atom": 2.3}]}, "structure": {"cell": {"a": 9.758, "b": 5.597, "c": 6.263, "beta": 128.46}, "sites": [["Mg", "2a", 0, 0, 0], ["Mn", "4f", 0.25, 0.25, 0.5], ["Mn", "4i", 0.3137, 0, 0.0682], ["O", "4i", 0.0904, 0, 0.3779], ["O", "4i", 0.4149, 0, 0.6358], ["O", "8j", 0.2045, 0.2359, 0.1483]], "relaxed_in": "r²SCAN+U (U = 1.7 eV on Mn)", "starting_structure": "a calculated one from the Materials Project"}, "ground_state": {"method": "r²SCAN+U", "program": "dft", "energy_above_hull_meV_per_atom": 64}, "notes_on_the_results": {"notes": ["By their coarse meshes of k-points, the list's energies can be several meV off.", "Another structure of this formula, one from the Materials Project in space group R-3m, lies 13 meV per atom below the crystal.", "Spins are parallel out to 2.80 Å, and opposed in all of the Mn2–Mn2 pairs at 2.96 Å and in none of the Mn1–Mn2 pairs at 3.43 Å.", "This is the lowest state found from 19 collinear starts. The list's distances and energies, per Mn, are from rougher runs with fewer k-points, on the structure relaxed from parallel spins. With the two compared states relaxed and with the full k-points, this state lies 9.3 meV per Mn below parallel spins. The list leaves out further states, from +0.5 up.", "The electrons with a U may settle in several states, and this is the lowest that a search found in this cell."]}}